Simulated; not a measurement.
{"formula": "La2MgNi4Si3", "space_group": "P-4m2", "property": "relaxed structure and formation energy", "method": {"name": "r²SCAN", "program": "dft", "known_error": "On alloys and other crystals with few anions or none in our tests, it missed measured formation enthalpies by 0.05 eV per atom and volumes by 1.5% on average. Its competing phases and elements may have used any of our builds. Put on one zero, their energies agreed within 0.13 meV per atom in nine of ten, but about one magnetic run in fifty ended in another state."}, "notes": ["A learned potential took the relaxation's first steps, and DFT finished it. No distortion of lower symmetry was looked for, except any that an order of spins or orbitals brings, so the crystal may be unstable against one.", "The hull is built from a list of measured and predicted phases of these elements, in the same method. Most of those were relaxed by a learned potential and then loosely by DFT, which in a few left the potential's cell as it was.", "In our tests the cohesive energies of 22 transition metals missed by 0.4 eV per atom on average, and a compound carries its elements' errors in proportion.", "The states at the Fermi level are averaged over about 0.1 eV.", "A label such as Ni1 counts that element's sites, in the structure's order.", "Our list of phases has no other structure of this formula, so none was compared."], "values": {"formation_energy_eV_per_atom": -0.64, "energy_above_hull_meV_per_atom": 29, "cohesive_energy_eV_per_atom": 4.86, "band_gap_eV": 0.0, "states_at_fermi_level_per_eV_per_atom": 0.54, "unenhanced_sommerfeld_coefficient_mJ_per_K2_per_mol_of_atoms": 1.28, "density_g_per_cm3": 6.18, "volume_Å3_per_atom": 16.68, "magnetic_order": "none", "dimensions_of_bonding": 3, "is_polar": false, "nearest_neighbours_Å": {"Ni–Si": 2.36, "Mg–Ni": 2.48, "La–Ni": 3.14}, "neighbours": {"La": "8 Ni at 3.14 Å, 6 Si (4 at 3.16 and 2 at 3.26 Å) and 2 Mg at 3.26 Å [1 more Si at 3.52 Å]", "Mg": "4 Ni at 2.48 Å, 4 Si at 2.92 Å and 4 La at 3.26 Å [distorted cuboctahedron]", "Ni1 and Ni2": "4 Si at 2.36 Å, 4 Ni at 2.92 Å and 4 La at 3.14 Å", "Ni3": "3 Si (1 at 2.37 and 2 at 2.48 Å), 2 Mg at 2.48 Å and 4 La at 3.14 Å", "Si1": "4 Ni at 2.48 Å, 4 Mg at 2.92 Å and 4 La at 3.26 Å [distorted cuboctahedron]", "Si2": "5 Ni (4 at 2.36 and 1 at 2.37 Å) and 4 La at 3.16 Å [1 more La at 3.52 Å]"}, "shortest_distances_of_other_pairs_Å": {"Si–Si": 3.72}, "lowest_mixture_of_other_formulas": [{"formula": "LaNiSi", "space_group": "P2_13", "share_of_atoms": 0.45, "formation_energy_eV_per_atom": -0.76, "structure_is_from": "Alexandria"}, {"formula": "Mg2Ni3Si", "space_group": "R-3m", "share_of_atoms": 0.3, "formation_energy_eV_per_atom": -0.444, "structure_is_from": "the Materials Project"}, {"formula": "LaNi2Si2", "space_group": "I4/mmm", "share_of_atoms": 0.25, "formation_energy_eV_per_atom": -0.778, "structure_is_from": "the Materials Project"}], "energy_above_that_mixture_meV_per_atom": 29}, "structure": {"cell": {"a": 4.13, "c": 9.779}, "sites": [["La", "2g", 0, 0.5, 0.2581], ["Mg", "1a", 0, 0, 0], ["Ni", "1c", 0.5, 0.5, 0.5], ["Ni", "1d", 0, 0, 0.5], ["Ni", "2g", 0, 0.5, 0.8598], ["Si", "1b", 0.5, 0.5, 0], ["Si", "2g", 0, 0.5, 0.6178]], "relaxed_in": "r²SCAN", "before_relaxation": {"source": "a calculated one from the Alexandria database", "space_group": "P-4m2", "cell": {"a": 4.142, "c": 9.841}, "sites": [["La", "2g", 0, 0.5, 0.2576], ["Mg", "1a", 0, 0, 0], ["Ni", "1c", 0.5, 0.5, 0.5], ["Ni", "1d", 0, 0, 0.5], ["Ni", "2g", 0, 0.5, 0.8587], ["Si", "1b", 0.5, 0.5, 0], ["Si", "2g", 0, 0.5, 0.6188]]}}, "notes_on_the_results": {"notes": ["The formation energy is relative to double hcp La, hcp Mg, ferromagnetic fcc Ni and diamond Si.", "No lower state came from starting with parallel or opposed spins. The first, coarse run had moments, which died in the relaxation."]}, "run_times": {"relaxation_and_ground_state": ["The learned potential PET-OMat, first guess at the structure, which DFT may not use (10 atoms): 11 s on 4 vCPUs (Intel Xeon).", "r²SCAN single point, 10 runs: from 11 s (10 atoms, 196 k-points, light settings) to 59 s (20 atoms, 98 k-points, spin-polarised, light settings) on 4 vCPUs (AMD EPYC), summing to 3.7 min.", "r²SCAN single point, 2 runs (20 atoms, spin-polarised, light settings): 28 s (108 k-points) and 51 s (128 k-points) on 16 vCPUs (AMD EPYC).", "r²SCAN relaxation, 2 runs (10 atoms, 256 k-points, spin-polarised, 5 steps): 16 to 19 s each on 16 vCPUs (AMD EPYC).", "r²SCAN single point with band energies (10 atoms, 256 k-points, bands at 144 k-points): 10 s on 16 vCPUs (AMD EPYC).", "Together these used 48 vCPU-minutes."]}}